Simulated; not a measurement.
{"formula": "Sc4CuZn2Ga", "space_group": "R-3m", "property": "optical response and colour of a metal", "method": {"name": "r²SCAN", "program": "dft", "known_error": "In our tests on 21 metals, its reflectance near 633 nm missed the measured one by 4 percentage points in the median, but by 19 to 28 in copper, TiN and AuAl₂, and in an earlier test by 38 in VN."}, "notes": ["The spectrum is that of independent particles, without local fields or spin–orbit coupling. The free electrons' damping isn't calculated, but taken as 0.1 eV. The transitions between bands are smeared by 0.1 eV, and their lifetimes, which would smooth peaks and dips, are left out.", "A reflectance is a flat surface's at normal incidence, and the colour is that of its mirror reflection in daylight. They and ε are means over polarisations. The film is free-standing and has that mean ε, and the sunlight is AM1.5G. The sphere is far smaller than the wavelength, and a value for a range is a mean over photon energy.", "The lowest plasmon is taken as the first energy at which ε₁ rises through zero with an ε₂ under 2, or under 5 if that zero is sharp. The strongest peak of energy loss can lie far higher. Over 8 eV ε₁ often grazes zero, so the plasmon can be many eV wide, and another zero could have counted. Its energy hasn't been tested against measurement."], "values": {"unscreened_plasma_energy_of_free_electrons_eV": 3.92, "polarisation_of_plasmon_and_onset": "none, as they are those of the mean ε", "lowest_plasmon_eV": 13.53, "interband_onset_eV": null, "reflectance_percent": {"450 nm": 45, "550 nm": 47, "633 nm": 49, "650 nm": 49}, "permittivity_at_633_nm": {"ε1": 2.6, "ε2": 17}, "interband_ε2": {"0.5 eV": 18, "0.75 eV": 6.9, "1 eV": 7.4, "1.25 eV": 14, "1.5 eV": 17, "2 eV": 17, "3 eV": 14, "5 eV": 8.7}, "colour_CIELAB": {"L*": 74, "a*": 2, "b*": 2, "C*": 3}, "sunlight_absorbed_by_an_opaque_piece_percent": 49, "daylight_through_a_10_nm_film_percent": 29, "width_of_hyperbolic_range_eV": 0.0, "absorption_of_a_small_sphere_in_water_um2_per_um3": {"400 to 700 nm": 16, "700 to 1350 nm": 7.7}, "mean_interband_ε2_from_800_to_2500_nm": 11}, "structure": {"cell": {"a": 4.682, "c": 22.934}, "sites": [["Sc", "6c", 0, 0, 0.1227], ["Sc", "6c", 0, 0, 0.373], ["Cu", "3a", 0, 0, 0], ["Zn", "6c", 0, 0, 0.2504], ["Ga", "3b", 0, 0, 0.5]], "relaxed_in": "r²SCAN", "starting_structure": "a calculated one from the Alexandria database"}, "ground_state": {"method": "r²SCAN", "program": "dft", "energy_above_hull_meV_per_atom": 11, "magnetic_order": "none"}, "notes_on_the_results": {"notes": ["The mean ε₁ first rises through zero at 1.03 eV, but with an ε₂ of 9.3 that is too damped to count as a plasmon. The lowest zero that is sharp, or has little loss, is the plasmon at 13.53 eV.", "Up to 8 eV, the mean ε₂ of the transitions between bands has a local peak of 18 at 1.8 eV. It is already over 1 at 0.3 eV, the lowest energy that is looked at, so no onset is given. A clear window, in which it stays under 1 just above the plasmon, is looked for only where the plasmon lies under 5 eV.", "Between 0.5 and 5 eV, a small sphere of it in water absorbs with its most prominent peak at 0.98 eV, where its cross-section for each volume is 12 μm² per μm³ and ε is −3.8 + 8.5i for the polarisation that absorbs most. By 5 eV that cross-section has risen further, to 57. The sphere's plasmon needs ε₁ near −3.5 and a small ε₂.", "From 3.26 eV to 3.43 eV, ε₁ is negative for one polarisation and positive for another, and that is the widest of several such stretches. But to count as hyperbolic it has to be larger in size than ε₂ in both, and no such range is 0.05 eV wide. Within that stretch it comes nearest at 3.38 eV, where ε is −0.63 + 9.4i across c and 0.69 + 10i along c."]}, "run_times": {"this_property": ["r²SCAN single point with independent-particle optics (8 atoms, 500 k-points, 114 bands, k·p interpolation between the k-points): 68 s on 4 vCPUs (AMD EPYC)."]}}